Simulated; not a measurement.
{"formula": "Sc3Ru4In", "space_group": "R-3m", "property": "plasma frequency and Fermi velocity", "method": {"name": "r²SCAN", "program": "The DFT code and BoltzTraP2 26.3.1", "known_error": "In our tests on 28 metals, its plasma frequencies missed the measured ones by 13% in the median and were mostly too high, most of all in the magnets Fe and FeSn, at 1.7 and 2.6 times the measured."}, "notes": ["BoltzTraP2 interpolated the bands from 396 irreducible k-points. The sums over the Fermi surface are at 300 K, without spin–orbit coupling. The plasma frequency is Drude's, unscreened. All electrons are taken to have one mean free path λ, which isn't calculated. Correlations that make electrons heavier are left out."], "values": {"plasma_frequency_eV": 3.98, "rms_fermi_velocity_1e5_m_per_s": 3.57, "resistivity_times_mean_free_path_1e-16_ohm_m2": 11.9, "lowest_plasma_frequency_eV": 3.95, "highest_plasma_frequency_eV": 4.0, "resistivity_times_mean_free_path_along_best_axis_1e-16_ohm_m2": 11.8, "resistivity_times_mean_free_path_along_worst_axis_1e-16_ohm_m2": 12.0}, "structure": {"cell": {"a": 4.524, "c": 22.093}, "sites": [["Sc", "3a", 0, 0, 0], ["Sc", "6c", 0, 0, 0.2486], ["Ru", "6c", 0, 0, 0.1242], ["Ru", "6c", 0, 0, 0.3752], ["In", "3b", 0, 0, 0.5]], "relaxed_in": "r²SCAN", "starting_structure": "a calculated one from the Alexandria database"}, "ground_state": {"method": "r²SCAN", "program": "dft", "energy_above_hull_meV_per_atom": 36, "magnetic_order": "none"}, "notes_on_the_results": {"notes": ["The plasma frequency is 4.00 eV in the ab plane and 3.95 along c, with a root mean square of 3.98. On their own k-mesh, these sums have 0.78 states per eV and atom at the Fermi level.", "The resistivity times λ is 11.8 × 10⁻¹⁶ Ω m² in the ab plane and 12.0 along c, with a harmonic mean of 11.9."]}, "run_times": {"this_property": ["r²SCAN single point with band energies, 2 runs (8 atoms, 392 k-points): 12 s (bands at 58 k-points) and 18 s (bands at 169 k-points) on 4 vCPUs (AMD EPYC).", "r²SCAN single point with band energies, 3 runs (8 atoms, 392 k-points): from 8 s (bands at 320 k-points) to 13 s (bands at 396 k-points) on 16 vCPUs (AMD EPYC), summing to 32 s.", "BoltzTraP2, band interpolation and Boltzmann transport, 3 runs (8 atoms, 6 bands): from 5 s (58 irreducible k-points) to 6 s (169 irreducible k-points) on 4 vCPUs (AMD EPYC), summing to 16 s.", "Together these used 12 vCPU-minutes."]}}